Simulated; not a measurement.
{"formula": "C9H12N4O", "space_group": "P-1", "property": "relaxed structure and formation energy", "method": {"name": "r²SCAN+rVV10", "program": "dft", "known_error": "On molecular and organic crystals with hydrogen in our tests, none with a Hubbard U, it put 14 formation energies 0.1 eV per atom below their measured enthalpies, and made volumes 5% too small, on average. Its competing phases and elements may have used any of our builds. Put on one zero, their energies agreed within 0.13 meV per atom in nine of ten, but about one magnetic run in fifty ended in another state."}, "notes": ["The hull is built from a list of measured and predicted phases of these elements, in the same method. Most of those were relaxed by a learned potential and then loosely by DFT, which in a few left the potential's cell as it was.", "The formation energy leaves out zero-point energy, which matters with so much hydrogen, and in our tests those of compounds rich in N–H bonds lay 0.06 to 0.19 eV per atom below their measured enthalpies.", "The cohesive energy is relative to free atoms, and not to free molecules.", "An organic compound can lie far above the hull and still keep, since its bonds change only over high barriers.", "The groups are judged by their atoms' distances, and leave out bonds to metals.", "A label such as C1 counts that element's sites, in the structure's order.", "The formation energy is relative to graphite, H₂ molecules, O₂ molecules and N₂ molecules.", "Our list of phases has no other structure of this formula, so none was compared.", "In a crystal of molecules, the gap in r²SCAN+rVV10 was typically 35 to 45% narrower than by G₀W₀ in our tests."], "structure": {"cell": {"a": 7.069, "b": 7.887, "c": 8.611, "alpha": 88.92, "beta": 75.75, "gamma": 72.89}, "sites": [["C", "2i", 0.0115, 0.2268, 0.2114], ["C", "2i", 0.0256, 0.7274, 0.9538], ["C", "2i", 0.0636, 0.0396, 0.6705], ["C", "2i", 0.1087, 0.6741, 0.3718], ["C", "2i", 0.134, 0.8431, 0.3187], ["C", "2i", 0.2506, 0.6281, 0.9399], ["C", "2i", 0.3262, 0.8666, 0.2713], ["C", "2i", 0.3441, 0.775, 0.6867], ["C", "2i", 0.3861, 0.7363, 0.851], ["H", "2i", 0.0204, 0.6507, 0.7159], ["H", "2i", 0.0192, 0.1489, 0.9722], ["H", "2i", 0.0749, 0.3497, -0.0119], ["H", "2i", 0.1636, 0.381, 0.5164], ["H", "2i", 0.1695, 0.1491, 0.2022], ["H", "2i", 0.2773, 0.5991, 0.0586], ["H", "2i", 0.2926, 0.4999, 0.8729], ["H", "2i", 0.3189, 0.1169, 0.668], ["H", "2i", 0.3559, 0.8617, 0.9186], ["H", "2i", 0.3771, 0.6503, 0.6171], ["H", "2i", 0.4379, 0.8514, 0.6176], ["H", "2i", 0.4524, 0.3364, 0.1658], ["O", "2i", 0.2396, 0.5369, 0.3929], ["N", "2i", 0.0951, 0.3078, 0.6014], ["N", "2i", 0.1267, 0.8707, 0.7054], ["N", "2i", 0.2033, 0.1293, 0.6104], ["N", "2i", 0.493, 0.8738, 0.23]], "relaxed_in": "r²SCAN+rVV10", "before_relaxation": {"source": "a measured one from the Crystallography Open Database", "space_group": "P-1", "cell": {"a": 7.267, "b": 7.962, "c": 8.831, "alpha": 89.28, "beta": 75.93, "gamma": 71.91}, "sites": [["C", "2i", 0.0124, 0.2167, 0.2139], ["C", "2i", 0.0229, 0.7308, 0.9453], ["C", "2i", 0.0626, 0.046, 0.6733], ["C", "2i", 0.1054, 0.6702, 0.3729], ["C", "2i", 0.1293, 0.8363, 0.321], ["C", "2i", 0.2415, 0.6278, 0.9327], ["C", "2i", 0.3185, 0.8601, 0.2816], ["C", "2i", 0.3368, 0.7782, 0.6916], ["C", "2i", 0.3763, 0.7315, 0.8503], ["H", "2i", 0.0093, 0.6782, 0.7211], ["H", "2i", 0.0165, 0.1635, 0.9856], ["H", "2i", 0.0596, 0.3413, 0.0094], ["H", "2i", 0.1437, 0.3957, 0.5854], ["H", "2i", 0.1496, 0.1418, 0.2014], ["H", "2i", 0.2614, 0.6046, 0.0366], ["H", "2i", 0.2766, 0.5149, 0.8747], ["H", "2i", 0.327, 0.087, 0.593], ["H", "2i", 0.3509, 0.839, 0.9135], ["H", "2i", 0.3718, 0.6707, 0.6258], ["H", "2i", 0.4192, 0.8483, 0.6412], ["H", "2i", 0.4847, 0.339, 0.1628], ["O", "2i", 0.2334, 0.5331, 0.3957], ["N", "2i", 0.0922, 0.3116, 0.6043], ["N", "2i", 0.1244, 0.8789, 0.7099], ["N", "2i", 0.1989, 0.1333, 0.6167], ["N", "2i", 0.4774, 0.8703, 0.2487]]}}, "values": {"formation_energy_eV_per_atom": -0.12, "energy_above_hull_meV_per_atom": 203, "cohesive_energy_eV_per_atom": 4.71, "band_gap_eV": 3.84, "gap_is_direct": false, "least_direct_gap_eV": 3.89, "density_g_per_cm3": 1.44, "volume_Å3_per_atom": 8.54, "magnetic_order": "none", "covalent_groups_of_non_metals_per_formula_unit": {"C9H12N4O": 1}, "dimensions_of_bonding": 0, "is_polar": false, "nearest_neighbours_Å": {"H–N": 1.04, "C–H": 1.09, "C–N": 1.16, "C–O": 1.24, "C–C": 1.38}, "neighbours": {"C1 and C8": "2 H at 1.09 to 1.10 Å (108° apart), 1 N at 1.46 to 1.47 Å and 1 C at 1.52 to 1.53 Å (N–C–C 110°)", "C2, C6 and C9": "2 H at 1.09 to 1.10 Å (107 to 108° apart) and 2 C at 1.52 to 1.53 Å (C–C–C 109 to 111°)", "C3": "2 N at 1.33 and 1.37 Å and 1 C at 1.41 Å", "C4": "1 O at 1.24 Å, 1 N at 1.37 Å and 1 C at 1.45 Å", "C5": "3 C (1 at 1.38, 1 at 1.41 and 1 at 1.45 Å)", "C7": "1 N at 1.16 Å and 1 C at 1.38 Å (N–C–C 175°)", "H1, H2, H3, H5, H6, H7, H9, H10, H11 and H12": "1 C at 1.09 to 1.10 Å", "H4": "1 N at 1.04 Å, facing 1 O at 1.73 Å (N–H···O 169°)", "H8": "1 N at 1.04 Å, facing 1 N at 1.78 Å (N–H···N 173°)", "O": "1 C at 1.24 Å", "N1 and N3": "1 H at 1.04 Å, 1 C at 1.37 Å and 1 N at 1.40 Å (C–N–N 108 to 110°)", "N2": "3 C (1 at 1.33, 1 at 1.46 and 1 at 1.47 Å)", "N4": "1 C at 1.16 Å"}, "lowest_mixture_of_other_formulas": [{"formula": "NH3", "space_group": "P2_13", "share_of_atoms": 0.462, "formation_energy_eV_per_atom": -0.365, "structure_is_from": "the Materials Project"}, {"formula": "C", "share_of_atoms": 0.327}, {"formula": "NH4CH2O2N", "space_group": "Ibam", "share_of_atoms": 0.211, "formation_energy_eV_per_atom": -0.731, "structure_is_from": "the Materials Project"}], "energy_above_that_mixture_meV_per_atom": 203}, "measured": ["Measured at 150 K: a = 7.267 Å, b = 7.962 Å, c = 8.831 Å, α = 89.28°, β = 75.93° and γ = 71.91° (Al-Adiwish et al., Acta Crystallographica E, 2011; COD 2232697). The relaxed volume is 5.5% smaller. In the measured cell, the relaxed fractional coordinates put every atom but H within 0.19 Å of its measured place, and every H within 0.69 Å. A measured place of H is often rough, above all where it was found with X-rays, which hardly see H and put it too near the atom that it is bonded to."], "notes_on_the_results": {"notes": ["DFT reaches this structure both by itself and after a learned potential has taken the relaxation's first steps. No distortion of lower symmetry was looked for, except any that an order of spins or orbitals brings, so the crystal may be unstable against one.", "Its volume ends 6% smaller than in the measured structure from which it began. The calculation leaves out thermal and zero-point expansion.", "The strongest bonds, judged by their lengths, form separate C₉H₁₂ON₄ groups, and the shortest contact between those is H–O at 1.73 Å. Between atoms other than H it is O–N at 2.76 Å.", "No moments survive from a start with parallel spins.", "The band gap is indirect, from a point near k = (0.49, 0.57, 0.29) to the zone-boundary point k = (0, 0.5, −0.5). The least direct gap lies at the zone-boundary point k = (0, 0.5, −0.5). Here k is in the reciprocal axes of the conventional cell."]}, "run_times": {"relaxation_and_ground_state": ["The learned potential PET-MAD, first guess at the structure, which DFT may not use (52 atoms): 28 s on 4 vCPUs (Intel Xeon).", "r²SCAN+rVV10 single point, 2 runs (52 atoms, 24 k-points, spin-polarised): 14 to 17 s each on 16 vCPUs (Intel Xeon).", "r²SCAN+rVV10 relaxation, 4 runs (52 atoms): from 10 s (24 k-points, 2 steps) to 36 s (18 k-points, 14 steps) on 16 vCPUs (Intel Xeon), summing to 98 s.", "r²SCAN+rVV10 single point with band energies, 2 runs (52 atoms, 24 k-points): 14 s (bands at 54 k-points) and 29 s (bands at 119 k-points) on 16 vCPUs (Intel Xeon).", "Together these used 48 vCPU-minutes."]}}